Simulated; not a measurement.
{"formula": "MgZnTe2", "space_group": "Pmn2_1", "property": "infrared spectrum", "method": {"name": "r²SCAN+rVV10, from the harmonic vibrations at Γ and the Born charges, with the response to a field in r²SCAN", "program": "dft", "known_error": "In our tests of r²SCAN on 200 measured infrared and Raman lines of 41 crystals, half of the frequencies were within 1.6% and nine in ten within 7%, soft ones worst, but no intensity was compared with a measurement."}, "notes": ["By symmetry, the optical modes are 4A2, seen in Raman spectra alone; and 7A1 + 3B1 + 7B2, seen in both Raman and infrared spectra.", "Only a few kinds of bond are examined in naming a mode's motion, so it may also stretch others.", "The lines are at their harmonic, transverse frequencies. Stability away from Γ wasn't calculated. Intensities are areas, averaged over directions and for a mole of the formula as it's written. A relative one has the largest as 100, and is null where symmetry forbids the line. Brackets give the direction of the field that is absorbed. Only the main shares of the kinetic energy are given.", "The values leave out spin–orbit coupling.", "The remaining notes are on the crystal's structure and ground state.", "The gap in r²SCAN+rVV10 is typically 20 to 30% too narrow, by our tests.", "With spin–orbit coupling a gap in r²SCAN+rVV10 is usually too narrow, so it needn't be nearer the real one than the gap without."], "caution": "Some of these results are doubtful; see the notes after them.", "structure": {"cell": {"a": 4.396, "b": 7.728, "c": 7.226}, "sites": [["Mg", "2a", 0, 0.086, 0], ["Zn", "2a", 0, 0.4233, 0.4981], ["Te", "2a", 0, 0.0997, 0.617], ["Te", "2a", 0, 0.4262, 0.1305]], "relaxed_in": "r²SCAN+rVV10", "starting_structure": "a calculated one from the Alexandria database"}, "values": {"infrared_active_lines": 17, "strongest_line_cm-1": 246, "its_intensity_km_per_mol": 180, "total_intensity_km_per_mol": 802, "highest_polar_longitudinal_frequency_cm-1": 294, "lines": [{"frequency_cm-1": 39, "symmetry": "A2", "relative_intensity": null, "raman_active": true, "kinetic_energy": "Te 77%"}, {"frequency_cm-1": 39, "symmetry": "B1 (∥ a)", "relative_intensity": 0, "raman_active": true, "kinetic_energy": "Te 74%, Zn 17%"}, {"frequency_cm-1": 40, "symmetry": "A1 (∥ c)", "relative_intensity": 0, "raman_active": true, "kinetic_energy": "Te 73%, Zn 19%"}, {"frequency_cm-1": 53, "symmetry": "A2", "relative_intensity": null, "raman_active": true, "kinetic_energy": "Te 63%, Zn 31%"}, {"frequency_cm-1": 62, "symmetry": "A1 (∥ c)", "relative_intensity": 0, "raman_active": true, "kinetic_energy": "Te 71%, Zn 20%"}, {"frequency_cm-1": 74, "symmetry": "B2 (∥ b)", "relative_intensity": 0, "raman_active": true, "kinetic_energy": "Te 65%, Zn 25%"}, {"frequency_cm-1": 114, "symmetry": "A1 (∥ c)", "relative_intensity": 0, "raman_active": true, "kinetic_energy": "Te 87%"}, {"frequency_cm-1": 124, "symmetry": "B2 (∥ b)", "relative_intensity": 0, "raman_active": true, "kinetic_energy": "Te 91%"}, {"frequency_cm-1": 133, "symmetry": "B2 (∥ b)", "relative_intensity": 0, "raman_active": true, "kinetic_energy": "Te 96%"}, {"frequency_cm-1": 160, "symmetry": "A2", "relative_intensity": null, "raman_active": true, "kinetic_energy": "Zn 57%, Te 43%", "motion": "stretches Zn–Te"}, {"frequency_cm-1": 166, "symmetry": "B2 (∥ b)", "relative_intensity": 43, "raman_active": true, "kinetic_energy": "Zn 77%, Te 23%", "motion": "stretches Zn–Te"}, {"frequency_cm-1": 167, "symmetry": "B1 (∥ a)", "relative_intensity": 51, "raman_active": true, "kinetic_energy": "Zn 64%, Te 36%", "motion": "stretches Zn–Te"}, {"frequency_cm-1": 170, "symmetry": "A1 (∥ c)", "relative_intensity": 16, "raman_active": true, "kinetic_energy": "Zn 66%, Te 34%", "motion": "stretches Zn–Te"}, {"frequency_cm-1": 173, "symmetry": "B2 (∥ b)", "relative_intensity": 1, "raman_active": true, "kinetic_energy": "Zn 67%, Te 33%", "motion": "stretches Zn–Te"}, {"frequency_cm-1": 174, "symmetry": "A1 (∥ c)", "relative_intensity": 38, "raman_active": true, "kinetic_energy": "Zn 64%, Te 36%", "motion": "stretches Zn–Te"}, {"frequency_cm-1": 246, "symmetry": "A1 (∥ c)", "relative_intensity": 100, "raman_active": true, "kinetic_energy": "Mg 84%, Te 16%", "motion": "stretches Mg–Te"}, {"frequency_cm-1": 249, "symmetry": "A2", "relative_intensity": null, "raman_active": true, "kinetic_energy": "Mg 83%, Te 16%", "motion": "stretches Mg–Te"}, {"frequency_cm-1": 252, "symmetry": "B1 (∥ a)", "relative_intensity": 85, "raman_active": true, "kinetic_energy": "Mg 84%, Te 16%", "motion": "stretches Mg–Te"}, {"frequency_cm-1": 253, "symmetry": "B2 (∥ b)", "relative_intensity": 46, "raman_active": true, "kinetic_energy": "Mg 86%", "motion": "stretches Mg–Te"}, {"frequency_cm-1": 266, "symmetry": "A1 (∥ c)", "relative_intensity": 2, "raman_active": true, "kinetic_energy": "Mg 91%", "motion": "stretches Mg–Te"}, {"frequency_cm-1": 274, "symmetry": "B2 (∥ b)", "relative_intensity": 62, "raman_active": true, "kinetic_energy": "Mg 95%", "motion": "stretches Mg–Te"}]}, "ground_state": {"method": "r²SCAN+rVV10", "program": "dft", "energy_above_hull_meV_per_atom": 21, "magnetic_order": "none"}, "notes_on_the_results": {"notes": ["The second strongest line, at 252 cm⁻¹, is 85% as strong as the strongest, so a small error could make them change places.", "The Born charges, as means over directions and each element's atoms, are 1.90 for Mg, 2.03 for Zn and −1.97 for Te.", "The remaining notes are on the crystal's structure and ground state.", "Another structure of this formula, one from Alexandria in space group I-42d, lies 5 meV per atom below the crystal."]}, "run_times": {"this_property": ["r²SCAN+rVV10 finite-difference Γ-point phonons with their ground state (8 atoms, 60 k-points): 44 s on 16 vCPUs (AMD EPYC).", "r²SCAN DFPT permittivity and Born charges with their ground state (8 atoms, 60 k-points, 200-point k-mesh for the density and further k-points of its own for the field's response): 43 s on 16 vCPUs (AMD EPYC).", "Together these used 23 vCPU-minutes."]}}